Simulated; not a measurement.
{"formula": "BaSn2S3", "space_group": "P2_1/m", "property": "orbital make-up of the electronic states", "method": {"name": "r²SCAN+rVV10, with Löwdin's projections of the states", "program": "our DFT code", "known_error": "In our tests on 61 crystals, our DFT code and VASP agreed within 0.05 eV on a centre and 1 point on a share nine times in ten, but another choice of orbitals often changes a share by 10 to 60% of itself, and typically moves a centre by 0.1 eV, or by 0.3 for an early metal's d and 0.7 for a metal's p."}, "notes": ["Our DFT code projects the states on free atoms' orbitals, made orthogonal by Löwdin's method, and our own script averages over energy, so counts and shares are approximate.", "A shell's centre is the mean energy of the middle 80% of its filled states, over all its element's atoms, and its marks are the means around their 10% and 90% points. Its count includes its share of the bonds, so a formally empty shell has one too.", "Energies are from the valence-band top, and states are counted down to −17 eV. A shell may have gaps between its marks, so its centre is a mean and needn't be a level. Weight in a distant band can pull a mark far out, and the centre too.", "The shares of the highest filled and the lowest empty state are means over any states that are degenerate with them. Those within 0.3 eV can differ, since a flatter band nearby can outweigh that state.", "The rest of the states lies in shells that aren't named, such as most elements' outer s, or in no orbital, as between the atoms. Most metals' empty p shells aren't projected on, so their neighbours' counts and shares take in part of that weight.", "The empty d shell of Ba is projected on for the shares, and not for the counts.", "The d shell of Ba is wide enough to take in part of the neighbours' states, so its weight in the filled states can be too high.", "These states are calculated without spin–orbit coupling, which would split Ba 5p and Sn 5p.", "The remaining notes are on the crystal's structure and ground state.", "The gap in r²SCAN+rVV10 is typically 20 to 30% too narrow, by our tests."], "caution": "The crystal's structure or ground state is in some doubt; see the notes after the results.", "values": {"filled_shells": {"Ba 5p": {"electrons_per_atom": 6.0, "centre_eV": -12.72, "lower_mark_eV": -13.5, "upper_mark_eV": -11.9}, "Sn 5s": {"electrons_per_atom": 1.7, "centre_eV": -5.62, "lower_mark_eV": -10.1, "upper_mark_eV": -0.8}, "Sn 5p": {"electrons_per_atom": 1.9, "centre_eV": null, "lower_mark_eV": null, "upper_mark_eV": -0.9}, "S 3p": {"electrons_per_atom": 4.9, "centre_eV": -2.64, "lower_mark_eV": -5.5, "upper_mark_eV": -1.0}}, "shares_within_0.3_eV_of_the_valence_band_top_percent": {"S 3p": 54, "Sn 5p": 19, "Sn 5s": 19, "Ba 5d": 4, "the rest": 3}, "shares_within_0.3_eV_of_the_conduction_band_bottom_percent": {"Sn 5p": 55, "S 3p": 13, "Sn 5s": 10, "Ba 5d": 8, "the rest": 14}, "shares_of_the_highest_filled_state_percent": {"S 3p": 55, "Sn 5p": 21, "Sn 5s": 17, "Ba 5d": 4, "the rest": 3}, "shares_of_the_lowest_empty_state_percent": {"Sn 5p": 56, "S 3p": 12, "Sn 5s": 11, "Ba 5d": 10, "the rest": 11}}, "structure": {"cell": {"a": 6.162, "b": 13.522, "c": 11.844, "beta": 100.9}, "sites": [["Ba", "2e", 0.1207, 0.25, 0.476], ["Ba", "4f", 0.2067, 0.0782, 0.871], ["Sn", "2e", 0.6169, 0.25, 0.7933], ["Sn", "2e", 0.8427, 0.25, 0.1009], ["Sn", "4f", 0.2212, 0.5511, 0.4488], ["Sn", "4f", 0.4547, 0.1142, 0.2266], ["S", "2e", 0.2484, 0.25, 0.0701], ["S", "2e", 0.5725, 0.25, 0.3785], ["S", "2e", 0.9597, 0.25, 0.7174], ["S", "4f", 0.0876, 0.0792, 0.2897], ["S", "4f", 0.2576, 0.6069, 0.0505], ["S", "4f", 0.408, 0.0714, 0.6138]], "relaxed_in": "r²SCAN+rVV10", "starting_structure": "a measured one from the Crystallography Open Database"}, "ground_state": {"method": "r²SCAN+rVV10", "program": "our DFT code", "energy_above_hull_meV_per_atom": 0, "magnetic_order": "none"}, "notes_on_the_results": {"notes": ["Part of Sn 5p lies far down, among the s bands, which pull its lower mark down to −12.8 eV, and can pull its centre too, which comes out at −4.17 eV, so neither is given as a value.", "The highest energy at which Ba 5p holds most of the states is −12.46 eV, with no empty range between that and the next filled states.", "The remaining notes are on the crystal's structure and ground state.", "Learned potentials relaxed some other structures of this formula and put them higher, and DFT didn't calculate them, so one may still be lower."]}, "run_times": {"this_property": ["Our DFT code, r²SCAN+rVV10 single point with density of states, 2 runs (36 atoms, 36 k-points, 180-point k-mesh for the density of states): 2.3 to 2.7 min each on 16 vCPUs (AMD EPYC).", "Of these, the runs added for the analysis of the shells (methods run: r²SCAN+rVV10) used 43 vCPU-minutes.", "Of these, the runs added for the analysis of the band edges (methods run: r²SCAN+rVV10) used 36 vCPU-minutes.", "A calculation may also rest on runs that weren't added for it."]}}